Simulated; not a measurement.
{"formula": "LaPd2Bi", "space_group": "P6_3/mmc", "property": "plasma frequency and Fermi velocity", "method": {"name": "r²SCAN", "program": "The DFT code and BoltzTraP2 26.3.1", "known_error": "In our tests on 28 metals, its plasma frequencies missed the measured ones by 13% in the median and were mostly too high, most of all in the magnets Fe and FeSn, at 1.7 and 2.6 times the measured."}, "notes": ["BoltzTraP2 interpolated the bands from 1540 irreducible k-points. The sums over the Fermi surface are at 300 K, without spin–orbit coupling. The plasma frequency is Drude's, unscreened. All electrons are taken to have one mean free path λ, which isn't calculated. Correlations that make electrons heavier are left out."], "values": {"plasma_frequency_eV": 3.91, "rms_fermi_velocity_1e5_m_per_s": 5.71, "resistivity_times_mean_free_path_1e-16_ohm_m2": 19.4, "lowest_plasma_frequency_eV": 3.29, "highest_plasma_frequency_eV": 4.19, "resistivity_times_mean_free_path_along_best_axis_1e-16_ohm_m2": 17.3, "resistivity_times_mean_free_path_along_worst_axis_1e-16_ohm_m2": 25.4}, "structure": {"cell": {"a": 4.738, "c": 9.456}, "sites": [["La", "2c", "1/3", "2/3", 0.25], ["Pd", "4f", "1/3", "2/3", 0.5905], ["Bi", "2a", 0, 0, 0]], "relaxed_in": "r²SCAN", "starting_structure": "a calculated one from the Alexandria database"}, "ground_state": {"method": "r²SCAN", "program": "dft", "energy_above_hull_meV_per_atom": 85, "magnetic_order": "none"}, "notes_on_the_results": {"notes": ["The plasma frequency is 4.19 eV in the ab plane and 3.29 along c, with a root mean square of 3.91. On their own k-mesh, these sums have 0.41 states per eV and atom at the Fermi level.", "The resistivity times λ is 17.3 × 10⁻¹⁶ Ω m² in the ab plane and 25.4 along c, with a harmonic mean of 19.4."]}, "run_times": {"this_property": ["r²SCAN single point with band energies, 2 runs (8 atoms, 405 k-points): 25 s (bands at 42 k-points) and 32 s (bands at 96 k-points) on 4 vCPUs (Intel Xeon).", "r²SCAN single point with band energies, 8 runs (8 atoms, 405 k-points): from 9 s to 31 s (both of those: bands at 320 k-points) on 16 vCPUs, summing to 2.3 min.", "BoltzTraP2, band interpolation and Boltzmann transport, 5 runs (8 atoms, 6 bands): from 7 s (42 irreducible k-points) to 32 s (1,540 irreducible k-points) on 4 vCPUs (AMD EPYC), summing to 69 s.", "Together these used 45 vCPU-minutes."]}}